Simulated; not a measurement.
{"material": "amorphous SiO₂/largely crystalline HfO₂ with an oxide layer of 50% Ba and 50% Rb", "family": "dipole layers between amorphous silica and largely crystalline hafnia", "design": {"dopant": "Ba", "codopant": "Rb", "share": 50}, "added_cations_1e14_per_cm2": {"Ba": 3.63, "Rb": 3.63}, "method": "Learned potentials made this structure. NEP89 quenched the two films, and PET-MAD relaxed them, and then, with every mass set to 25 u, melted the middle of the stack at 5000 K, held it at 3200 K for 4.5 ps, cooled it to 1400 K in 9 ps and then to 100 K, and relaxed it. r²SCAN at 500 eV (PAW, Γ point, dipole correction) then relaxed it for up to 12 steps, towards 0.12 eV/Å. Atoms tagged 0 stayed where the potentials put them, and those tagged 2 moved as one body. The undoped stacks' and crystalline oxides' values were calculated beforehand in the DFT code, with the same PAW files. A threshold shift is the vacuum step of a blank, which is the same stack with a layer of HfO₂, less this stack's.", "check_against_measurements": "This method missed its check: for six elements, differences between mean shifts were 0.32 V off, where 0.25 was allowed and predicting no change gives 0.44. That supports a large change's direction, and not its size. The other quantities are unchecked. No measured shift was compared for Ba. No measured shift was compared for Rb.", "limits": "There is no silicon channel, gate metal or fixed charge, and the layer was put at the interface by hand. The potentials have no explicit long-range electrostatics. PET-MAD's energies favour large dipoles more than r²SCAN's do, so it probably exaggerates differences between layers. The slab's free faces can set its gap. The melt's height is fixed by an assumed volume for each oxide, which the added thickness mostly repeats.", "note": "This is one small glass. Its step scatters from glass to glass by 0.6 to 1.2 V, depending on the layer, so only the mean of many is a prediction. A state's shares are as the DFT code divides it among the atoms, and another division would give other shares.", "zero_of_the_shifts": "The blank only adds HfO₂ to HfO₂, which should shift nothing, yet its vacuum step lies 0.26 ± 0.05 V from that of the stack with no layer, for an unknown cause. So the zero of these shifts is unsure by about that much, and those from the blank were mostly more negative than the measured ones.", "threshold_shift_of_all_cells_V": {"mean": -1.64, "standard_error": 0.106, "cells": 126, "mean_from_the_stack_with_no_layer": -1.378}, "r2SCAN": {"vacuum_step_hafnia_less_silica_eV": -0.084, "slab_gap_eV": 3.579, "highest_filled_state_shares": {"O": 0.95, "Si": 0.0, "Hf": 0.05, "Ba": 0.0, "Rb": 0.0}, "lowest_empty_state_shares": {"O": 0.47, "Si": 0.03, "Hf": 0.02, "Ba": 0.4, "Rb": 0.08}, "threshold_shift_V": -1.606, "largest_force_left_eV_per_angstrom": 0.106, "dopants": {"Ba": {"effective_coordination_number": 4.73, "oxygen_bond_angstrom": 2.666, "share_of_its_oxygens_on_Si": 0.38, "share_of_its_oxygens_on_Hf": 0.62}, "Rb": {"effective_coordination_number": 6.24, "oxygen_bond_angstrom": 2.929, "share_of_its_oxygens_on_Si": 0.65, "share_of_its_oxygens_on_Hf": 0.35}}, "Si_O_Si_bridges": 47, "oxygens_on_one_Si": 3, "O_O_bonds": 0}, "structure_from_the_learned_potentials": {"cell_angstrom": [10.5, 10.5, 30.0], "elements": "O O O O O O O O O Si O O Si Si O Si Si Si O O O O O O O Si O O O O O Si O O O O O O O O O O Si Si Si O Si O O O Si O O O Si Si O O Si Si Si O Si O Si Si O O Si O Si Si O Hf O O O O O O O Hf Hf O O O Hf Hf O Hf O O O Hf Hf O Hf O O O Hf O O O O O O Hf O O O O Hf O O Hf O Hf Hf O O O O Hf O Hf O O O O O Hf O Hf Hf O Hf Hf O Hf O Hf O O O O O Ba O Rb Ba Rb Rb O O Ba Rb Ba", "tags": "10010001001010111010110111011000110111100011001000000010111011111011000022212112122111212112221111111212121121222111112212211211122222122122212211111111111111", "positions_angstrom": [[2.623, 2.374, 10.451], [7.977, 2.748, 7.094], [0.426, 9.484, 7.676], [2.236, 7.104, 12.017], [2.584, 2.646, 5.966], [4.185, 0.449, 6.427], [9.515, 9.741, 5.489], [1.556, 5.571, 10.086], [2.039, 4.202, 7.993], [7.746, 1.691, 8.289], [2.856, 9.472, 12.837], [6.371, 1.012, 7.832], [2.756, 0.925, 9.657], [0.568, 9.525, 6.05], [6.183, 2.564, 14.862], [5.253, 4.885, 9.802], [1.75, 5.575, 11.706], [9.56, 9.828, 8.464], [6.257, 0.088, 10.98], [1.297, 8.131, 5.552], [8.341, 6.242, 10.382], [4.226, 0.398, 9.828], [8.597, 4.931, 5.852], [8.661, 8.395, 12.029], [7.607, 2.147, 9.845], [3.665, 3.118, 11.423], [0.085, 3.268, 6.464], [6.615, 8.301, 10.272], [5.334, 5.911, 11.026], [8.351, 9.051, 7.708], [9.152, 0.88, 8.294], [5.559, 10.349, 7.085], [4.332, 2.467, 12.786], [0.534, 5.207, 12.632], [2.138, 6.81, 7.728], [1.746, 0.006, 10.56], [9.737, 9.417, 9.985], [6.905, 2.41, 12.325], [2.953, 4.47, 12.008], [9.245, 4.48, 8.436], [2.243, 1.184, 8.119], [7.773, 6.522, 7.803], [7.586, 7.464, 11.222], [3.484, 8.124, 12.142], [9.147, 3.828, 6.928], [1.614, 5.299, 5.669], [5.806, 2.997, 13.393], [8.038, 7.598, 5.467], [1.598, 0.23, 5.717], [6.657, 4.666, 9.063], [1.607, 3.85, 6.474], [4.051, 5.562, 8.986], [10.165, 6.702, 6.832], [6.602, 9.758, 5.946], [7.273, 1.295, 11.201], [1.216, 6.734, 6.393], [1.548, 1.426, 12.826], [4.52, 7.255, 13.128], [5.314, 9.527, 9.986], [2.69, 1.112, 6.549], [5.564, 6.105, 12.583], [9.537, 7.853, 19.133], [9.46, 9.695, 11.542], [4.212, 8.572, 10.806], [1.675, 10.489, 12.212], [8.066, 5.465, 8.984], [4.899, 3.45, 10.434], [8.7, 0.626, 11.712], [8.619, 6.443, 6.431], [5.19, 9.317, 8.317], [2.451, 5.576, 8.741], [8.099, 9.102, 6.096], [5.522, 3.996, 22.716], [4.052, 7.497, 24.103], [2.757, 2.25, 24.478], [2.194, 4.634, 18.395], [5.199, 9.246, 24.529], [6.658, 5.878, 20.843], [6.766, 4.407, 18.61], [8.052, 3.998, 22.526], [4.803, 9.928, 17.328], [6.639, 5.746, 23.007], [1.388, 2.249, 23.003], [1.52, 2.308, 20.904], [7.719, 9.544, 15.878], [2.831, 0.995, 15.733], [1.389, 9.248, 23.001], [5.525, 5.962, 19.011], [10.45, 2.246, 24.53], [2.884, 0.798, 20.372], [6.992, 7.521, 18.591], [2.758, 9.251, 24.476], [2.756, 5.752, 24.477], [4.052, 0.496, 24.106], [7.792, 3.9, 20.265], [3.795, 2.456, 19.77], [2.609, 3.984, 20.252], [1.611, 5.483, 15.794], [2.569, 8.161, 16.087], [4.469, 7.776, 19.349], [2.801, 7.269, 20.428], [2.802, 7.498, 22.519], [1.831, 9.135, 20.815], [5.197, 5.746, 24.529], [10.189, 9.668, 17.296], [8.007, 5.749, 24.483], [6.838, 2.218, 20.95], [2.71, 6.366, 17.103], [0.272, 3.999, 22.717], [7.093, 9.19, 20.809], [0.273, 7.499, 22.716], [10.451, 9.248, 24.529], [9.303, 7.498, 24.109], [9.185, 6.888, 16.304], [8.837, 2.464, 19.345], [2.914, 9.981, 16.853], [9.083, 5.479, 20.311], [8.141, 0.707, 20.316], [4.051, 3.996, 24.107], [8.052, 0.498, 22.524], [9.912, 10.404, 20.23], [8.008, 2.25, 24.484], [8.054, 7.497, 22.524], [8.554, 8.452, 17.232], [1.54, 5.76, 20.903], [6.64, 2.248, 23.009], [4.614, 10.386, 20.236], [7.421, 10.49, 18.561], [1.762, 7.472, 18.652], [2.802, 0.498, 22.52], [5.524, 0.498, 22.717], [9.305, 0.496, 24.107], [0.274, 0.498, 22.713], [1.387, 5.75, 23.003], [0.51, 9.269, 19.124], [5.199, 2.247, 24.533], [6.64, 9.248, 23.006], [5.712, 9.378, 19.047], [5.526, 7.497, 22.716], [9.302, 3.997, 24.11], [8.008, 9.25, 24.482], [8.138, 7.28, 20.453], [2.8, 3.998, 22.522], [10.449, 5.748, 24.531], [4.04, 5.477, 20.267], [0.279, 9.642, 12.478], [5.62, 4.672, 13.351], [0.372, 7.301, 14.347], [4.61, 5.813, 17.208], [5.49, 10.056, 14.327], [8.412, 1.24, 16.597], [6.865, 5.575, 15.668], [10.348, 2.996, 10.79], [2.073, 0.096, 18.593], [7.024, 6.778, 12.637], [2.011, 3.075, 14.573], [4.777, 2.627, 17.335], [10.276, 5.331, 18.169]]}, "structure_after_r2SCAN": {"cell_angstrom": [10.5, 10.5, 30.0], "elements": "O O O O O O O O O Si O O Si Si O Si Si Si O O O O O O O Si O O O O O Si O O O O O O O O O O Si Si Si O Si O O O Si O O O Si Si O O Si Si Si O Si O Si Si O O Si O Si Si O Hf O O O O O O O Hf Hf O O O Hf Hf O Hf O O O Hf Hf O Hf O O O Hf O O O O O O Hf O O O O Hf O O Hf O Hf Hf O O O O Hf O Hf O O O O O Hf O Hf Hf O Hf Hf O Hf O Hf O O O O O Ba O Rb Ba Rb Rb O O Ba Rb Ba", "tags": "10010001001010111010110111011000110111100011001000000010111011111011000022212112122111212112221111111212121121222111112212211211122222122122212211111111111111", "positions_angstrom": [[2.617, 2.4, 10.416], [7.977, 2.748, 7.094], [0.426, 9.484, 7.676], [2.192, 7.124, 12.009], [2.584, 2.646, 5.966], [4.185, 0.449, 6.427], [9.515, 9.741, 5.489], [1.536, 5.59, 10.066], [2.039, 4.202, 7.993], [7.746, 1.691, 8.289], [2.83, 9.502, 12.792], [6.371, 1.012, 7.832], [2.74, 0.934, 9.659], [0.568, 9.525, 6.05], [6.041, 2.602, 14.885], [5.252, 4.891, 9.807], [1.707, 5.602, 11.69], [9.56, 9.828, 8.464], [6.235, 0.097, 10.962], [1.297, 8.131, 5.552], [8.343, 6.261, 10.371], [4.2, 0.388, 9.83], [8.597, 4.931, 5.852], [8.651, 8.409, 12.02], [7.591, 2.152, 9.844], [3.629, 3.142, 11.417], [0.085, 3.268, 6.464], [6.602, 8.312, 10.269], [5.35, 5.928, 11.016], [8.351, 9.051, 7.708], [9.152, 0.88, 8.294], [5.559, 10.349, 7.085], [4.285, 2.489, 12.777], [0.475, 5.196, 12.576], [2.138, 6.81, 7.728], [1.706, 0.038, 10.547], [9.721, 9.428, 9.986], [6.86, 2.407, 12.344], [2.921, 4.502, 11.986], [9.245, 4.48, 8.436], [2.243, 1.184, 8.119], [7.773, 6.522, 7.803], [7.571, 7.475, 11.214], [3.447, 8.133, 12.13], [9.147, 3.828, 6.928], [1.614, 5.299, 5.669], [5.747, 3.019, 13.39], [8.038, 7.598, 5.467], [1.598, 0.23, 5.717], [6.657, 4.666, 9.063], [1.607, 3.85, 6.474], [4.051, 5.562, 8.986], [10.165, 6.702, 6.832], [6.602, 9.758, 5.946], [7.237, 1.306, 11.206], [1.216, 6.734, 6.393], [1.556, 1.481, 12.786], [4.493, 7.265, 13.106], [5.292, 9.523, 9.991], [2.69, 1.112, 6.549], [5.56, 6.132, 12.576], [8.865, 8.028, 19.116], [9.435, 9.721, 11.539], [4.187, 8.556, 10.787], [1.649, 10.529, 12.205], [8.066, 5.465, 8.984], [4.887, 3.464, 10.448], [8.669, 0.646, 11.714], [8.619, 6.443, 6.431], [5.19, 9.317, 8.317], [2.451, 5.576, 8.741], [8.099, 9.102, 6.096], [4.789, 4.204, 22.681], [3.319, 7.704, 24.068], [2.024, 2.457, 24.444], [1.551, 4.844, 18.396], [4.466, 9.454, 24.494], [5.954, 6.096, 20.815], [6.072, 4.598, 18.605], [7.319, 4.205, 22.491], [4.099, 10.019, 17.278], [5.906, 5.954, 22.972], [0.655, 2.457, 22.969], [0.821, 2.51, 20.863], [7.117, 9.662, 15.912], [2.24, 1.115, 15.723], [0.656, 9.456, 22.966], [4.827, 6.151, 19.006], [9.717, 2.454, 24.495], [2.176, 0.979, 20.345], [6.329, 7.698, 18.547], [2.025, 9.459, 24.441], [2.023, 5.96, 24.442], [3.319, 0.704, 24.071], [7.1, 4.104, 20.261], [3.11, 2.632, 19.752], [1.949, 4.164, 20.25], [1.071, 5.547, 15.743], [1.895, 8.272, 16.008], [3.769, 7.942, 19.299], [2.104, 7.454, 20.399], [2.069, 7.706, 22.484], [1.106, 9.333, 20.786], [4.464, 5.953, 24.494], [9.588, 9.751, 17.217], [7.274, 5.957, 24.448], [6.118, 2.432, 20.908], [2.073, 6.5, 17.084], [-0.461, 4.206, 22.682], [6.402, 9.397, 20.752], [-0.46, 7.706, 22.681], [9.718, 9.456, 24.494], [8.57, 7.705, 24.074], [8.606, 6.953, 16.243], [8.157, 2.701, 19.333], [2.21, 10.088, 16.827], [8.383, 5.686, 20.315], [7.409, 0.918, 20.292], [3.318, 4.203, 24.072], [7.319, 0.706, 22.489], [9.186, 10.64, 20.094], [7.275, 2.458, 24.449], [7.321, 7.704, 22.49], [7.96, 8.498, 17.168], [0.832, 5.958, 20.855], [5.906, 2.456, 22.974], [3.893, 10.548, 20.167], [6.602, 10.841, 18.542], [1.094, 7.664, 18.609], [2.069, 0.706, 22.485], [4.791, 0.706, 22.682], [8.572, 0.704, 24.072], [-0.46, 0.706, 22.678], [0.654, 5.957, 22.968], [-0.17, 9.448, 19.098], [4.466, 2.455, 24.498], [5.907, 9.455, 22.971], [5.033, 9.544, 19.011], [4.793, 7.705, 22.681], [8.569, 4.205, 24.075], [7.275, 9.458, 24.447], [7.444, 7.479, 20.428], [2.066, 4.206, 22.487], [9.716, 5.956, 24.496], [3.355, 5.679, 20.281], [0.247, 9.693, 12.478], [5.596, 4.69, 13.33], [-0.094, 7.301, 14.292], [3.971, 5.978, 17.172], [4.949, 10.289, 14.517], [8.008, 1.34, 16.642], [6.316, 5.46, 15.893], [10.353, 2.973, 10.778], [1.386, 0.276, 18.556], [7.029, 6.78, 12.625], [1.876, 3.281, 14.523], [4.506, 2.46, 17.543], [9.652, 5.469, 18.237]]}, "run_times": ["melt and quench of 2 cells with the learned potential PET-MAD, 64 runs (158 atoms): 2,030 to 7,822 s each on 4 vCPUs (AMD EPYC, Intel Xeon).", "r²SCAN relaxation, 126 runs (158 atoms): 132 to 1,208 s each on 16 vCPUs (AMD EPYC, Intel Xeon).", "HSE06 single point, 4 runs (158 atoms): 403 to 913 s each on 16 vCPUs (AMD EPYC, Intel Xeon)."]}